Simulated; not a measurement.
{"material": "amorphous Si₅₉H₂₈C₁₃ at 1.970 g/cm³", "family": "covalent amorphous films", "design": {"base": "Si", "second": "H", "second_percent": 28, "third": "C", "third_percent": 13, "fourth": null, "fourth_percent": 0, "packing": 88}, "nominal_atomic_percent": {"C": 13.0, "H": 28.0, "Si": 59.0}, "method": "One cell of this glass, which learned potentials quenched from the melt and DFT then relaxed. One cell's values scatter about the glass's. Springs hindered gas molecules from forming while it was hot, and where there is Si they also hinder any O from bonding to C or H. The density is an input. So fast a quench leaves far more dangling bonds than a real film has, and the composition may really crystallise or unmix. VASP then calculated the cells in r²SCAN+rVV10 at one k-point, without spin. A cell counts as relaxed if no force is over 0.15 eV/Å. A learned potential proposes how the ions follow a strain or a field, and directions in which it slides are pinned. That can leave one cell's modulus a fifth too high. The moduli are Voigt's averages, an upper bound. Neighbours are counted within 0.4 Å of the sum of their covalent radii but not across four-membered rings, and their means are over the atoms other than hydrogen. The mean bond length averages each kind of bond's median, and leaves out bonds to hydrogen. The formation energy is from the elements' crystals and molecules, whose runs had their own cutoff and k-meshes, with no correction. The electrons' responses are plain r²SCAN's. The spectrum is of independent electrons on a finer mesh, with the empty bands raised by HSE06's shift. The index is at 633 nm, from ε∞ in a finite field, with that spectrum's dispersion. A defect's absorption can pull a cell's index below √ε∞.", "check_against_measurements": {"summary": "Against measurements on deposited films, at their measured densities, this method's mean error, and its root-mean-square error in a change, were: Young's modulus 15% high and 31% (9 cases, and 4 with no value); index 31% high and 76% (10 cases, and 7 with no value); dielectric constant κ 4% low and 23% (13 cases, and 1 with no value). Over amorphous materials of all sorts, they were 1% high and 2% for 50 bond lengths, and 1% high and 13% for 53 coordination numbers. The index did no better than predicting no change. No formation energy or thermal conductivity was compared.", "properties": {"Young's modulus": {"bar": "missed, with an error in a change of 31%, against a bar of 22% and 143% for predicting no change", "least_change_taken_as_resolved": "37%"}, "dielectric constant κ": {"bar": "missed, with an error in a change of 23%, against a bar of 15% and 40% for predicting no change", "least_change_taken_as_resolved": "27%"}, "mean bond length": {"bar": "missed, with an error in a change of 2.7% among films, against a bar of 2% and 22% for predicting no change", "least_change_taken_as_resolved": "4%"}, "mean coordination number": {"bar": "missed, with an error in a change of 13% (15% among films), against a bar of 10% and 69% for predicting no change", "least_change_taken_as_resolved": "17%"}}, "failed": {"refractive index": "an error in a change of 76%, against a bar of 3.5% and 18% for predicting no change"}}, "caution": "Some of these results are doubtful; see the notes after them.", "atoms_in_the_cell": {"C": 16, "H": 34, "Si": 72}, "density_g_per_cm3": 1.97, "youngs_modulus_gpa": 68.951, "mean_coordination": 3.909, "mean_bond_length_angstrom": 2.27, "formation_energy_ev_per_atom": 0.169, "pressure_gpa": 0.368, "bulk_modulus_gpa": 45.628, "shear_modulus_gpa": 27.621, "hse06_gap_between_levels_at_gamma_ev": 0.397, "failures": ["It gave no response to a field. Its ε∞ was very uneven or far too large, as a level in the gap can make it, and is left out."], "structure_from_the_learned_potential": {"cubic_cell_side_angstrom": 12.376, "positions_angstrom": {"C": [[4.993, 8.879, 7.836], [5.666, 6.33, 1.405], [2.846, 9.469, 5.829], [9.846, 6.915, 7.768], [3.599, 6.119, 4.299], [0.908, 7.48, 8.541], [3.425, 6.605, 7.345], [1.841, 8.702, 8.613], [10.056, 7.96, 8.601], [11.086, 7.509, 0.335], [9.383, 7.169, 4.58], [6.135, 5.766, 6.055], [6.822, 6.608, 9.939], [6.912, 6.51, 2.231], [2.128, 6.899, 0.689], [6.985, 6.75, 6.387]], "H": [[3.972, 8.826, 10.589], [1.279, 9.62, 8.412], [6.724, 6.103, 8.979], [10.916, 6.715, 1.066], [4.172, 6.478, 8.145], [7.202, 7.615, 9.776], [7.75, 5.943, 1.82], [1.374, 7.397, 1.296], [2.236, 8.788, 9.623], [0.313, 7.372, 9.448], [10.4, 6.031, 8.098], [5.267, 5.322, 1.51], [9.156, 6.412, 3.822], [12.0, 7.287, 12.163], [10.709, 7.726, 9.44], [7.572, 7.874, 12.275], [2.779, 6.832, 4.411], [5.269, 8.348, 8.748], [1.84, 6.978, 12.015], [7.521, 6.059, 10.568], [5.092, 9.941, 8.061], [4.39, 6.605, 3.729], [5.849, 6.652, 10.429], [10.254, 7.503, 12.004], [5.848, 6.51, 0.346], [6.767, 6.189, 3.264], [0.195, 7.602, 7.722], [7.21, 7.552, 2.245], [10.471, 7.279, 4.589], [6.573, 4.791, 5.797], [4.888, 7.025, 1.724], [3.488, 9.105, 5.019], [1.817, 9.236, 5.543], [3.066, 7.438, 0.812]], "Si": [[0.079, 9.425, 3.16], [6.022, 0.99, 11.127], [12.164, 10.933, 12.323], [3.25, 8.482, 7.367], [3.543, 1.083, 2.014], [9.18, 12.229, 2.138], [7.829, 2.444, 4.953], [8.608, 8.826, 3.984], [6.193, 3.057, 9.668], [5.487, 10.199, 0.594], [1.268, 1.226, 10.607], [9.341, 10.591, 5.306], [2.058, 10.502, 0.177], [11.369, 2.577, 1.827], [5.932, 11.332, 3.936], [4.825, 11.929, 9.696], [6.328, 9.079, 4.31], [6.482, 11.932, 7.81], [9.368, 2.063, 0.823], [0.413, 3.484, 10.562], [10.498, 11.835, 8.446], [9.085, 3.923, 6.393], [11.155, 9.195, 1.176], [1.049, 3.848, 4.564], [8.837, 6.398, 6.242], [11.269, 1.066, 4.842], [3.987, 10.182, 11.207], [3.56, 3.89, 11.999], [2.507, 4.436, 9.914], [9.419, 9.709, 8.735], [4.698, 9.643, 2.717], [7.871, 10.156, 7.125], [6.356, 8.513, 6.583], [1.753, 0.437, 7.11], [8.421, 0.815, 8.393], [11.543, 0.197, 1.581], [2.975, 11.378, 5.731], [2.422, 11.997, 3.516], [4.542, 2.829, 3.264], [11.783, 10.222, 5.274], [8.339, 3.218, 8.587], [2.072, 2.519, 6.146], [8.168, 0.228, 10.623], [11.689, 12.255, 10.488], [5.387, 0.14, 0.857], [2.3, 5.101, 1.173], [7.768, 3.698, 0.824], [0.097, 11.889, 3.584], [1.898, 5.915, 8.179], [6.944, 0.517, 2.485], [6.87, 2.863, 2.821], [9.042, 9.826, 1.886], [4.006, 2.995, 8.803], [2.342, 9.953, 2.411], [2.943, 4.628, 3.378], [11.261, 3.246, 4.032], [7.609, 9.343, 0.115], [11.818, 0.748, 7.046], [8.753, 10.402, 10.828], [5.139, 12.251, 5.896], [10.089, 1.44, 11.108], [4.118, 3.422, 6.562], [5.894, 3.383, 11.873], [2.238, 1.99, 0.257], [5.481, 2.083, 5.327], [4.253, 5.662, 5.997], [2.982, 0.878, 9.058], [10.517, 3.252, 9.685], [11.15, 3.051, 7.418], [9.088, 0.416, 4.481], [0.717, 4.302, 6.883], [0.591, 3.642, 0.535]]}}, "structure_relaxed_by_dft": {"cubic_cell_side_angstrom": 12.376, "positions_angstrom": {"C": [[5.002, 8.888, 7.846], [5.662, 6.345, 1.409], [2.861, 9.45, 5.816], [9.883, 6.912, 7.741], [3.6, 6.134, 4.297], [0.9, 7.488, 8.524], [3.421, 6.609, 7.351], [1.844, 8.708, 8.615], [10.096, 7.954, 8.582], [10.995, 7.406, 0.46], [9.401, 7.174, 4.562], [6.139, 5.779, 6.021], [6.874, 6.575, 9.913], [6.902, 6.518, 2.254], [2.102, 6.951, 0.742], [6.996, 6.76, 6.378]], "H": [[3.888, 8.784, 10.625], [1.29, 9.641, 8.431], [6.772, 6.06, 8.957], [10.906, 6.681, 1.278], [4.157, 6.482, 8.168], [7.259, 7.583, 9.741], [7.735, 5.908, 1.886], [1.342, 7.435, 1.363], [2.24, 8.771, 9.629], [0.293, 7.384, 9.429], [10.454, 6.021, 8.045], [5.222, 5.354, 1.548], [9.176, 6.418, 3.796], [11.873, 7.143, 12.241], [10.766, 7.729, 9.415], [7.58, 7.889, 12.284], [2.766, 6.838, 4.421], [5.282, 8.38, 8.776], [1.797, 7.037, 12.068], [7.572, 6.028, 10.551], [5.097, 9.96, 8.046], [4.381, 6.646, 3.725], [5.899, 6.633, 10.406], [10.106, 7.308, 12.203], [5.87, 6.477, 0.343], [6.725, 6.238, 3.3], [0.197, 7.619, 7.694], [7.236, 7.554, 2.231], [10.493, 7.299, 4.562], [6.586, 4.808, 5.749], [4.902, 7.083, 1.685], [3.515, 9.077, 5.014], [1.832, 9.21, 5.514], [3.042, 7.495, 0.86]], "Si": [[0.036, 9.483, 3.13], [6.005, 0.928, 11.061], [12.08, 10.872, 12.266], [3.257, 8.487, 7.374], [3.563, 1.101, 1.998], [9.201, 12.241, 2.143], [7.818, 2.413, 4.944], [8.598, 8.837, 3.998], [6.154, 2.961, 9.665], [5.479, 10.19, 0.567], [1.296, 1.169, 10.645], [9.346, 10.608, 5.301], [2.044, 10.766, 0.167], [11.392, 2.566, 1.839], [5.926, 11.367, 3.905], [4.779, 11.863, 9.658], [6.32, 9.102, 4.309], [6.473, 11.922, 7.806], [9.401, 2.1, 0.794], [0.4, 3.443, 10.604], [10.517, 11.82, 8.417], [9.1, 3.894, 6.374], [11.094, 9.163, 1.155], [1.075, 3.819, 4.542], [8.85, 6.405, 6.23], [11.27, 1.106, 4.821], [3.954, 10.161, 11.194], [3.563, 3.953, 12.0], [2.465, 4.422, 9.911], [9.434, 9.694, 8.736], [4.674, 9.66, 2.714], [7.889, 10.162, 7.125], [6.35, 8.523, 6.583], [1.744, 0.425, 7.073], [8.428, 0.759, 8.383], [11.568, 0.167, 1.554], [2.977, 11.36, 5.712], [2.457, 11.988, 3.479], [4.555, 2.842, 3.267], [11.793, 10.25, 5.29], [8.318, 3.154, 8.562], [2.113, 2.497, 6.099], [8.172, 0.187, 10.616], [11.667, 12.271, 10.484], [5.4, 0.146, 0.809], [2.3, 5.138, 1.187], [7.75, 3.686, 0.821], [0.133, 11.946, 3.591], [1.88, 5.907, 8.173], [6.946, 0.547, 2.438], [6.87, 2.891, 2.815], [9.009, 9.845, 1.917], [3.96, 2.969, 8.813], [2.321, 9.951, 2.353], [2.952, 4.626, 3.38], [11.245, 3.301, 4.025], [7.622, 9.36, 0.116], [11.81, 0.772, 7.026], [8.954, 10.394, 10.909], [5.142, 12.242, 5.891], [10.064, 1.442, 11.081], [4.131, 3.439, 6.581], [5.88, 3.433, 11.867], [2.262, 2.021, 0.251], [5.468, 2.084, 5.337], [4.263, 5.68, 5.995], [2.958, 0.837, 9.027], [10.513, 3.289, 9.692], [11.172, 3.055, 7.44], [9.104, 0.413, 4.471], [0.761, 4.275, 6.872], [0.598, 3.653, 0.568]]}}, "notes_on_the_results": {"known_limit": "A later test found that the cells of amorphous Si₅₉H₂₈C₁₃ at 1.970 g/cm³ (a packing of 88) have partly unmixed. On average, Si is 88% of the atoms in a cell's richer half and 38% in the other, where a random mix would give about 66% and 52%. The means over the cells may therefore depend on their size, and needn't be a uniform film's. "}, "run_times": ["melt and quenches on learned NEPs in LAMMPS, and an anneal on PET-MAD-S 1.6, 6 runs (122 to 127 atoms): 4,939 to 5,544 s each on 4 vCPUs (AMD EPYC).", "r²SCAN+rVV10 relaxation in VASP, 6 runs (122 to 127 atoms): 523 to 855 s each on 16 vCPUs (AMD EPYC, Intel Xeon).", "r²SCAN response to a field in VASP, 3 runs (122 atoms): 1,526 to 2,131 s each on 16 vCPUs (AMD EPYC, Intel Xeon).", "r²SCAN+rVV10 force constants in VASP, 3 runs (122 atoms): 541 to 1,315 s each on 16 vCPUs (AMD EPYC, Intel Xeon).", "r²SCAN+rVV10 elastic constants in VASP, 6 runs (122 to 127 atoms): 1,065 to 2,391 s each on 16 vCPUs (AMD EPYC).", "HSE06 levels in VASP, 4 runs (122 to 127 atoms): 120 to 153 s each on 16 vCPUs (AMD EPYC, Intel Xeon).", "r²SCAN optical spectrum in VASP, 4 runs (122 to 127 atoms): 600 to 955 s each on 16 vCPUs (AMD EPYC, Intel Xeon).", "r²SCAN response to a field in VASP, with no result: 143 s on 16 vCPUs (AMD EPYC)."]}